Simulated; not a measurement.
{"formula": "Cu2OF2", "space_group": "Fddd", "property": "orbital make-up of the electronic states", "method": {"name": "r²SCAN+U (U = 3 eV on Cu), with Löwdin's projections of the states", "program": "our DFT code", "known_error": "In our tests on eleven compounds of Cr to Ni, VASP's U, which acts on other orbitals than our DFT code's, gave the d states 1 to 9 points more of the valence edge, in one made the lowest empty state another band's, and moved the d states' centre up by up to 0.4 eV and the anion's p down by up to 0.6 in the five where those were compared, while another choice of orbitals often changes a share by 10 to 60% of itself."}, "notes": ["Our DFT code projects the states on free atoms' orbitals, made orthogonal by Löwdin's method, and our own script averages over energy, so counts and shares are approximate.", "A shell's centre is the mean energy of the middle 80% of its filled states, over all its element's atoms, and its marks are the means around their 10% and 90% points. Its count includes its share of the bonds, so a formally empty shell has one too.", "What a shell has below the lowest energy that is counted, as in the 2s bands of N, O and F, is left out, so its count can be short.", "Energies are from the valence-band top, and states are counted down to −12 eV. A shell may have gaps between its marks, so its centre is a mean and needn't be a level. Weight in a distant band can pull a mark far out, and the centre too.", "The U lowers the filled states of the shell that it acts on and raises the empty ones, so these figures depend on its size.", "The shares of the highest filled and the lowest empty state are means over any states that are degenerate with them. Those within 0.3 eV can differ, since a flatter band nearby can outweigh that state.", "The rest of the states lies in shells that aren't named, such as most elements' outer s, or in no orbital, as between the atoms. Most metals' empty p shells aren't projected on, so their neighbours' counts and shares take in part of that weight.", "The remaining notes are on the crystal's structure and ground state.", "In our tests on five chlorides and bromides, the gap in r²SCAN with a U was up to 1.5 eV too narrow. We have tested no fluoride, whose gap may be several eV too narrow.", "r²SCAN+U can choose the wrong magnetic order, or give one to a crystal that really has none.", "With a U, an order of the d orbitals can distort a crystal far more than it really does."], "caution": "The crystal's structure or ground state is in some doubt; see the notes after the results.", "values": {"filled_shells": {"Cu 3d": {"electrons_per_atom": 9.2, "centre_eV": -3.26, "lower_mark_eV": -5.7, "upper_mark_eV": -1.5}, "O 2p": {"electrons_per_atom": 5.2, "centre_eV": -3.02, "lower_mark_eV": -6.2, "upper_mark_eV": -0.5}, "F 2p": {"electrons_per_atom": 5.7, "centre_eV": -3.52, "lower_mark_eV": -5.6, "upper_mark_eV": -1.6}}, "shares_within_0.3_eV_of_the_valence_band_top_percent": {"O 2p": 47, "Cu 3d": 31, "F 2p": 18, "the rest": 4}, "shares_within_0.3_eV_of_the_conduction_band_bottom_percent": {"Cu 3d": 69, "F 2p": 12, "O 2p": 12, "the rest": 6}, "shares_of_the_highest_filled_state_percent": {"O 2p": 49, "Cu 3d": 30, "F 2p": 16, "the rest": 5}, "shares_of_the_lowest_empty_state_percent": {"Cu 3d": 72, "F 2p": 13, "O 2p": 7, "the rest": 9}}, "structure": {"origin_choice": 2, "cell": {"a": 5.976, "b": 9.576, "c": 10.151}, "sites": [["Cu", "16c", 0, 0, 0], ["O", "8a", 0.125, 0.125, 0.125], ["F", "16g", 0.125, 0.125, 0.3807]], "relaxed_in": "r²SCAN+U (U = 3 eV on Cu)", "starting_structure": "a calculated one from the Materials Project"}, "ground_state": {"method": "r²SCAN+U", "program": "our DFT code", "energy_above_hull_meV_per_atom": 70, "magnetic_order": "antiferromagnetic"}, "notes_on_the_results": {"notes": ["The remaining notes are on the crystal's structure and ground state.", "The crystal's relaxation began in space group I4_1/amd with 10 atoms in the primitive cell, and didn't keep that symmetry.", "The crystal lies 70 meV per atom above another structure of this formula, one from our own calculations in space group C2/c.", "Against the structure on which the magnetic orders were first compared, the lowest one's relaxation strains the crystal by up to 28.9%.", "The electrons with a U may settle in several states, and this is the lowest that a search found in this cell."]}, "run_times": {"this_property": ["Our DFT code, r²SCAN+U single point with density of states (20 atoms, 80 k-points, 640-point k-mesh for the density of states, spin-polarised): 2.2 min on 16 vCPUs (AMD EPYC)."]}}